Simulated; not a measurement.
{"formula": "TlZn2PuCl8", "space_group": "R-3", "property": "Bader charges", "method": {"name": "r²SCAN+U (U = 1 eV on Pu), with Bader's analysis of the density", "program": "our DFT code", "known_error": "In our tests on over 100 crystals, our DFT code's and VASP's mean charges of an element differed by 0.01 e in the median, and by about 0.3 e at most, in perchlorates, where our DFT code's match a calculation with all the electrons."}, "notes": ["A Bader charge is not an oxidation state: in a salt it's usually smaller, and in an alloy it also counts how the atoms share the space.", "Our own script averages the atoms' charges, and gives any maximum of the density on a bond between two like atoms of a non-metal or metalloid to those atoms.", "The values leave out spin–orbit coupling.", "The remaining notes are on the crystal's structure and ground state.", "With spin–orbit coupling a gap in r²SCAN+U is usually too narrow, so it needn't be nearer the real one than the gap without.", "r²SCAN+U can choose the wrong magnetic order, or give one to a crystal that really has none."], "caution": "The crystal's structure or ground state is in some doubt; see the notes after the results.", "structure": {"cell": {"a": 6.384, "c": 28.17}, "sites": [["Tl", "3a", 0, 0, 0], ["Zn", "6c", 0, 0, 0.2554], ["Pu", "3b", 0, 0, 0.5], ["Cl", "6c", 0, 0, 0.3329], ["Cl", "18f", 0.0074, 0.3251, 0.8915]], "relaxed_in": "r²SCAN+U (U = 1 eV on Pu)", "starting_structure": "a calculated one from the Alexandria database"}, "values": {"mean_charges_e": {"Tl": 0.84, "Zn": 1.18, "Pu": 2.1, "Cl": -0.66}, "mean_basin_volumes_Å3": {"Tl": 35.1, "Zn": 12.5, "Pu": 20.6, "Cl": 31.3}}, "ground_state": {"method": "r²SCAN+U", "program": "our DFT code", "energy_above_hull_meV_per_atom": 50, "magnetic_order": "ferromagnetic", "kind_of_order_is_decided_in_this_method": false}, "notes_on_the_results": {"notes": ["The remaining notes are on the crystal's structure and ground state.", "The ground state's moments on plutonium are the spins alone, without the orbital moments that spin–orbit coupling brings. The real moments on plutonium, and their order, may be quite different, or they may vanish.", "The magnetic order is undecided, since the lowest states are too close to rank with confidence.", "An order of the f orbitals strains the crystal by up to 0.4% and shifts atoms by up to 0.01 Å, which is averaged out in the structure that is given."]}, "run_times": {"this_property": ["Our DFT code, r²SCAN+U single point with Bader charges (12 atoms, 140 k-points, spin-polarised): 72 s on 16 vCPUs (Intel Xeon)."]}}